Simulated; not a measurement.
{"film": "amorphous SiBCN with 8% H", "guest": "Sc", "method": "Plane-wave PAW DFT in our DFT code, at Γ, in fixed periodic cells with one added atom of the guest. Many starts were proposed by a learned potential, and r²SCAN found every structure here, with a cutoff of 330 eV, coarse grids and a held total spin. Energies are single points at those structures, with a free spin and the program's search for lower electronic states, in r²SCAN, r²SCAN+rVV10 and PBEsol at 570 eV, and in HSE06 and DD-PBE0 at 510 eV. (The cutoffs are smooth, and the program's warnings quote their upper ends, 10% higher.) Another method may prefer another site, spin or path than r²SCAN's. DD-PBE0 is PBE0 with 1/ε∞ of exact exchange, here 0.27. A full shell with a wide gap was tested for a magnetic state only in r²SCAN. There is no spin–orbit coupling, and no thermal or zero-point term. A cell's highest filled and lowest empty Kohn–Sham levels are given where they lie at the guest, shifted for its images, which can put them outside the gap.", "cells": "The film is modelled by 5 periodic cells, with no surface, which were chosen from 12 for a low energy and a wide gap. Each was built from chosen groups, with no dangling bond, by Wooten, Winer and Weaire's bond switching on our own rough springs, at a chosen 2.3 g/cm³, so its chemistry is assumed, and a deposited film has more defects. The learned potential PET-MAD-S 1.6 then relaxed each, with or without a brief anneal, and kept whichever of 20 or more local disturbances lowered it, and r²SCAN+rVV10 relaxed it to zero stress. This record uses 3 of them. Once relaxed, the first has a threefold Si, a twofold B and two threefold C, and the second a twofold N.", "check_against_measurements": "We found no measured energy of solution or charge level to check these against. Ten ions' bonds in silica, two silicate glasses and As₂Se₃ were a mean of 3.7% from those in X-ray absorption, and mostly too long, which missed our mark of 3%. The measured ions have compensating charges nearby, which these lack, and six are in a glass of another composition.", "known_errors": "Cells scatter by a median 0.14 eV, and in 10 trials another seed's first search moved the stablest energy by a mean of 0.15 eV (each about 6% of a typical one), and at worst by 0.65 eV. In cells four times as large, 9 energies at charge +1 moved by a mean of 0.02 eV (about 1%), 16 at +2 by 0.10 eV (2%), and 10 at higher charges by 0.25 eV (5%), and at worst by 0.53 eV. About a tenth of charged sites have a potential that is centred away from the guest, and can be further off. VASP's r²SCAN, at the same structures, differed from 21 energies of solution by a mean of 0.04 eV (1.5%). A search twice as hard found a site over 0.1 eV lower for 16 of 81 charges, and ended that much higher for 3. Real films have rarer and deeper sites, and other defects, than a few small cells do, and their density may differ.", "film_alone": {"atoms_in_a_cell": {"Si": 28, "B": 24, "N": 54, "C": 8, "H": 10}, "density_g_per_cm3": 2.4, "r²SCAN_permittivity_at_Γ_as_a_median_of_three_cells": {"static": 6.78, "optical": 3.76}, "gap_at_Γ_eV": {"r²SCAN": 2.57, "r²SCAN+rVV10": 2.55, "PBEsol": 2.1, "HSE06": 3.32, "DD-PBE0": 4.23}, "flaws_summed_over_these_cells": {"Si with 3 bonds": 1, "Si with 5 bonds": 1, "B with 2 bonds": 1, "N with 4 bonds": 4, "C with 3 bonds": 2, "N with 2 bonds": 1, "B with 4 bonds": 2}}, "definitions": "An energy of solution is that of moving one atom from its own crystal (hcp Sc, relaxed in each semilocal method on a dense mesh), or from the vacuum, to the lowest site found in a cell. Any electrons go to or from the middle of that method's gap. A real contact sets another Fermi level, and each eV higher adds the charge × 1 eV, so a negative energy needn't mean that the metal dissolves. A charge is the whole cell's, and needn't be the guest's oxidation state. Its images are corrected by Kumagai and Oba's scheme. Charges from 0 to +3 were tried. A learned potential relaxed over 100 starts in a cell, in its voids and its bonds, and at each charge r²SCAN relaxed the lowest few and some others. The guest replaces no atom, so a slow reaction with the film could end lower. A charge has values only if r²SCAN leaves no loose electron, hole or spin in the film in at least half of the cells, though the film's own bonds may take up or give a pair of electrons. A level under 0 or over the gap lies in a band. Two of the film's atoms count as bonded up to 0.33 Å over their covalent radii's sum, unless both are Si, Ge, B or P and they share two or more N, O or C neighbours. A bond is listed as broken or made only if their distance also changes by over 0.5 Å, and a metal's contacts with metals, Si or Ge aren't listed.", "stablest_charge_at_mid-gap": {"r²SCAN": "0", "r²SCAN+rVV10": "0", "PBEsol": "0", "HSE06": "+1", "DD-PBE0": "+1"}, "its_mean_energy_of_solution_eV": {"from_its_crystal": {"r²SCAN": -4.13, "r²SCAN+rVV10": -4.29, "PBEsol": -3.74}, "from_the_free_atom": {"r²SCAN": -8.14, "r²SCAN+rVV10": -8.49, "PBEsol": -8.27, "HSE06": -7.45, "DD-PBE0": -7.45}}, "references'_moments_μB": {"the_free_atom": 1.0, "an_atom_of_its_crystal": {"r²SCAN": 0.7, "r²SCAN+rVV10": 0.7, "PBEsol": 0.0}}, "mean_charge_levels_over_the_valence_edge_eV": {"r²SCAN": {"+3/+1": -0.19, "+1/0": 1.04}, "r²SCAN+rVV10": {"+3/+1": -0.21, "+1/0": 1.03}, "PBEsol": {"+3/+1": -0.29, "+1/0": 1.04}, "HSE06": {"+3/+1": 0.45, "+1/0": 1.68}, "DD-PBE0": {"+3/+1": 0.94, "+1/0": 2.16}}, "methods_agree_on": {"the_stablest_charge": false, "the_sign_from_its_crystal": true, "the_sign_from_the_free_atom": true}, "by_charge": {"0": {"mean_from_its_crystal_eV": {"r²SCAN": -4.13, "r²SCAN+rVV10": -4.29, "PBEsol": -3.74}, "mean_from_the_free_atom_eV": {"r²SCAN": -8.14, "r²SCAN+rVV10": -8.49, "PBEsol": -8.27, "HSE06": -7.43, "DD-PBE0": -7.41}, "r²SCAN_lowest_sites": {"cell 1": {"film's_bonds_changed": {"broken": {"Si–N": 6, "Si–C": 2}, "made": {"Si–N": 3, "Si–C": 2, "Si–Si": 2}}, "neighbours_Å": "N 2.02, N 2.25, N 2.28, N 2.30, N 2.30, N 2.41, C 2.67", "guest's_Bader_charge_e": 1.93, "cell's_moment_μB": 1.0, "highest_filled_level": {"over_the_film's_valence_edge_eV": 0.04, "share_on_the_guest": 0.01}, "lowest_empty_level": {"over_the_film's_valence_edge_eV": 1.21, "share_on_the_guest": 0.01}, "atoms_within_3.6_Å_of_the_guest_xyz": "N -0.82 0.20 -1.83; N 1.03 2.00 0.07; N -1.52 -0.78 1.51; N -1.30 1.82 0.54; N 0.45 -2.25 -0.16; N 1.82 -0.23 -1.57; C 1.42 -1.21 1.90; B 1.81 1.60 1.21; B -0.24 2.69 0.49; H 1.42 2.22 -0.84; Si 0.57 0.35 -2.75; Si -2.01 0.97 1.78; B -1.91 -0.68 -2.01; Si 1.68 -1.99 -1.34; Si -0.24 -1.14 2.69; N 2.93 0.68 0.90; Si -2.67 -1.66 0.40; N -3.04 -0.66 -0.98; B 2.82 -0.65 1.57; Si 3.25 0.52 -0.85; C 1.16 2.13 2.60"}, "cell 2": {"from_its_crystal_eV": -3.96, "film's_bonds_changed": {"broken": {"Si–N": 5, "Si–C": 1, "B–N": 1, "N–H": 2}, "made": {"Si–N": 4, "Si–B": 1, "B–C": 1, "B–N": 1, "N–H": 2}}, "neighbours_Å": "N 2.02, N 2.11, N 2.22, N 2.26, N 2.74, N 2.80", "guest's_Bader_charge_e": 1.95, "cell's_moment_μB": 1.0, "atoms_within_3.6_Å_of_the_guest_xyz": "N -1.40 0.06 -1.45; N -0.49 -1.72 1.12; N 1.85 0.70 -1.01; N -0.51 2.17 -0.34; N -2.14 0.06 1.71; B 0.82 -2.16 1.51; N 1.60 -1.70 -1.54; B -1.44 -1.25 2.07; Si 1.04 2.27 -1.35; B -1.69 -1.20 -2.00; Si -2.12 1.58 -1.15; B 2.18 -0.37 -1.98; B 0.42 -2.46 -1.95; N 1.47 -1.26 2.54; N -0.63 -1.91 -2.82; H -1.67 -3.05 0.64; Si -1.72 1.40 2.78"}, "cell 3": {"film's_bonds_changed": {"broken": {"Si–N": 2, "B–C": 1}, "made": {"Si–N": 1, "Si–B": 1, "B–N": 1}}, "neighbours_Å": "N 2.29, N 2.38, N 2.46, N 2.54, N 2.59, C 2.66", "guest's_Bader_charge_e": 1.66, "cell's_moment_μB": 1.0, "guest's_Hirshfeld_moment_μB": 0.54, "highest_filled_level": {"over_the_film's_valence_edge_eV": 1.2, "share_on_the_guest": 0.5}, "atoms_within_3.6_Å_of_the_guest_xyz": "N 1.36 -1.67 -0.77; N -1.82 1.07 1.09; N -1.47 1.57 -1.20; N -0.70 -2.23 0.98; B 0.57 -1.52 -2.02; N 0.50 2.53 0.31; C 2.33 0.83 0.99; B 1.92 2.06 0.14; Si -0.49 2.28 1.70; B -2.45 1.71 -0.07; Si 0.83 -3.01 0.20; Si 1.67 0.32 2.63; Si -0.76 -1.61 2.74; N 0.86 -1.20 2.93; Si -0.50 3.08 -1.03; Si -1.83 0.67 -2.72; N 0.33 1.50 3.03; N 1.20 -0.84 -3.09; B -2.35 0.82 2.43; B 2.09 0.23 -2.80; N -1.55 -0.12 3.18"}}}, "+1": {"mean_from_its_crystal_eV": {"r²SCAN": -3.89, "r²SCAN+rVV10": -4.05, "PBEsol": -3.73}, "mean_from_the_free_atom_eV": {"r²SCAN": -7.9, "r²SCAN+rVV10": -8.24, "PBEsol": -8.27, "HSE06": -7.45, "DD-PBE0": -7.45}, "r²SCAN_lowest_sites": {"cell 1": {"charge_correction_in_that_eV": 0.3, "film's_bonds_changed": {"broken": {"Si–N": 6, "Si–C": 2}, "made": {"Si–N": 3, "Si–C": 2, "Si–Si": 2, "C–N": 1}}, "neighbours_Å": "N 1.98, N 2.21, N 2.21, N 2.31, N 2.42, N 2.45, C 2.62", "guest's_Bader_charge_e": 1.91, "cell's_moment_μB": 0, "atoms_within_3.6_Å_of_the_guest_xyz": "N -0.77 0.09 -1.83; N 1.10 1.91 0.12; N -1.23 1.73 0.62; N -1.47 -0.89 1.54; N 0.79 -2.28 0.19; N 1.88 -0.32 -1.54; C 1.34 -1.65 1.54; B -0.17 2.60 0.57; B 1.86 1.44 1.27; H 1.52 2.18 -0.75; Si -1.95 0.86 1.86; B -1.86 -0.79 -1.98; Si 0.63 0.25 -2.75; Si -0.20 -1.33 2.67; Si 1.81 -2.06 -1.26; N 2.93 0.48 0.94; Si -2.64 -1.75 0.44; N -2.97 -0.75 -0.93; B 2.83 -0.91 1.46; Si 3.31 0.42 -0.82; C 1.24 1.99 2.65"}, "cell 2": {"from_its_crystal_eV": -3.52, "charge_correction_in_that_eV": 0.39, "film's_bonds_changed": {"broken": {"Si–N": 5, "Si–C": 1, "B–N": 1, "N–H": 2}, "made": {"Si–N": 4, "Si–B": 1, "B–C": 1, "B–N": 1, "N–H": 2}}, "neighbours_Å": "N 2.02, N 2.11, N 2.23, N 2.25, N 2.69, N 2.86", "guest's_Bader_charge_e": 1.96, "cell's_moment_μB": 0, "atoms_within_3.6_Å_of_the_guest_xyz": "N -1.37 0.05 -1.49; N -0.48 -1.75 1.08; N 1.85 0.67 -1.04; N -0.50 2.17 -0.38; N -2.11 0.05 1.67; B 0.84 -2.16 1.48; B -1.42 -1.26 2.03; Si 1.05 2.24 -1.38; N 1.63 -1.74 -1.58; Si -2.11 1.55 -1.19; B -1.66 -1.22 -2.04; B 2.20 -0.39 -2.02; N 1.48 -1.26 2.49; B 0.44 -2.46 -1.99; N -0.59 -1.94 -2.87; Si -1.71 1.39 2.75; H -1.66 -3.06 0.62"}, "cell 3": {"charge_correction_in_that_eV": 0.37, "film's_bonds_changed": {"broken": {"Si–N": 2, "B–C": 1}, "made": {"Si–N": 1, "Si–B": 1, "B–N": 1}}, "neighbours_Å": "N 2.24, N 2.40, C 2.41, N 2.46, N 2.55, N 2.60, N 2.74", "guest's_Bader_charge_e": 1.92, "cell's_moment_μB": 0, "lowest_empty_level": {"over_the_film's_valence_edge_eV": 1.17, "share_on_the_guest": 0.61}, "atoms_within_3.6_Å_of_the_guest_xyz": "N 1.13 -1.58 -1.11; N -1.98 1.13 0.77; C 2.13 0.92 0.65; N -0.93 -2.20 0.61; N 0.65 -1.04 2.24; N 0.31 2.58 -0.02; N -1.64 1.57 -1.54; B 1.73 2.15 -0.21; Si 1.54 0.48 2.34; Si -0.69 2.39 1.37; B 0.39 -1.52 -2.40; Si -0.98 -1.56 2.37; Si 0.60 -2.98 -0.17; H 1.30 -1.81 2.11; N 0.13 1.57 2.69; B -2.62 1.73 -0.41; N -1.74 -0.07 2.85; B -2.54 0.88 2.10; Si -0.70 3.10 -1.38"}}}, "+3": {"mean_from_its_crystal_eV": {"r²SCAN": -0.95, "r²SCAN+rVV10": -1.08, "PBEsol": -1.06}, "mean_from_the_free_atom_eV": {"r²SCAN": -4.96, "r²SCAN+rVV10": -5.27, "PBEsol": -5.59, "HSE06": -5.04, "DD-PBE0": -5.09}, "r²SCAN_lowest_sites": {"cell 1": {"from_its_crystal_eV": -0.67, "charge_correction_in_that_eV": 1.77, "film's_bonds_changed": {"broken": {"Si–C": 1, "Si–N": 2}, "made": {"Si–C": 2, "Si–N": 2, "B–N": 1}}, "neighbours_Å": "N 2.03, N 2.13, N 2.20, N 2.42, N 2.58, N 2.58", "guest's_Bader_charge_e": 1.98, "cell's_moment_μB": 0, "lowest_empty_level": {"over_the_film's_valence_edge_eV": 0.86, "share_on_the_guest": 0.65}, "atoms_within_3.6_Å_of_the_guest_xyz": "N 0.15 0.42 -1.98; N 1.47 0.17 1.54; N -0.45 1.98 0.86; N -2.06 0.78 -1.02; B -1.26 0.10 -2.10; N 2.24 -1.21 -0.36; N 0.22 -2.19 1.36; Si 1.79 -1.48 1.28; H -0.13 -1.86 2.29; Si -1.88 2.34 -0.20; B 1.16 1.02 2.62; H -2.99 0.40 -0.88; Si 1.57 0.54 -2.92; Si 0.91 3.10 1.06; B 2.85 1.11 1.52; N -1.88 -1.02 -2.78; B 2.36 -2.20 -1.47; B -0.95 2.73 2.10; N 3.32 1.32 0.13; B 2.73 2.19 -0.82"}, "cell 2": {"from_its_crystal_eV": -1.31, "charge_correction_in_that_eV": 2.41, "film's_bonds_changed": {"broken": {"Si–N": 5, "Si–C": 1, "B–N": 1, "N–H": 1}, "made": {"Si–N": 5, "B–C": 1, "B–N": 1, "N–H": 1}}, "neighbours_Å": "N 2.06, N 2.11, N 2.21, N 2.24, N 2.70, N 2.79", "guest's_Bader_charge_e": 1.98, "cell's_moment_μB": 0, "atoms_within_3.6_Å_of_the_guest_xyz": "N -1.41 0.05 -1.50; N -0.47 -1.74 1.09; N 1.86 0.69 -0.98; N -0.49 2.15 -0.35; N -2.11 0.04 1.69; B 0.85 -2.17 1.50; B -1.41 -1.26 2.04; N 1.53 -1.70 -1.59; Si 1.07 2.27 -1.35; Si -2.11 1.58 -1.15; B 2.14 -0.36 -1.96; B -1.77 -1.16 -2.02; B 0.36 -2.49 -1.94; N 1.50 -1.27 2.51; H -1.63 -3.03 0.63; Si -1.69 1.37 2.79; N -0.79 -2.06 -2.82"}, "cell 3": {"from_its_crystal_eV": -0.86, "charge_correction_in_that_eV": 2.12, "film's_bonds_changed": {"broken": {"Si–N": 1, "Si–C": 1, "B–C": 1}, "made": {"Si–N": 2, "B–N": 2}}, "neighbours_Å": "N 2.21, N 2.30, C 2.34, N 2.37, N 2.41, B 2.59, C 2.68", "guest's_Bader_charge_e": 1.96, "cell's_moment_μB": 0, "lowest_empty_level": {"over_the_film's_valence_edge_eV": 0.57, "share_on_the_guest": 0.61}, "atoms_within_3.6_Å_of_the_guest_xyz": "N 1.55 -1.22 -1.00; N 1.54 1.60 -0.61; C 0.09 0.32 -2.31; N -2.37 0.08 -0.09; N 1.86 -0.08 1.53; B 0.63 -1.08 -2.13; B -2.14 -1.08 0.98; B 0.94 1.54 -1.97; C -1.38 -2.25 0.49; Si 2.80 0.74 0.27; B 1.30 0.79 2.63; B -1.67 -2.62 -0.95; N -1.94 -1.71 -2.05; N 0.36 0.00 3.36; Si -2.88 -0.29 -1.75; B -1.11 0.31 -3.31; Si 2.16 -2.77 -0.42"}}}}, "charges_with_no_value": {"+2": "In r²SCAN a hole lies in the film, or in a new bond between its anions, in most or all of the cells."}, "doubts": ["Some of these results are doubtful; see the notes after them."], "notes_on_the_results": {"doubts": ["No lower charge than the stablest was tried.", "At charge 0 in cell 1, the guest binds to or undoes a flaw of the cell's own (C with 3 bonds, N with 4 bonds, Si with 3 bonds, Si with 5 bonds), which may hold some of the charge, and may be rarer in a real film.", "At charge 0 in cell 2, in r²SCAN, r²SCAN+rVV10, PBEsol, HSE06 and DD-PBE0, much of the spin lies in the film, away from the guest.", "At charge 0 in cell 2, the guest binds to or undoes a flaw of the cell's own (N with 2 bonds), which may hold some of the charge, and may be rarer in a real film.", "At charge 0 in cell 2, the film is close to its structure at another charge, which ends 2.15 eV lower in r²SCAN once the guest is taken out, and that gain isn't counted here either.", "At charge 0 in cell 3, the guest binds to or undoes a flaw of the cell's own (N with 4 bonds), which may hold some of the charge, and may be rarer in a real film.", "At charge 0, the cells' sites rank quite differently in PBEsol than in r²SCAN, so the mean there is probably too high, and its levels unsure.", "At charge +1 in cell 1, the guest binds to or undoes a flaw of the cell's own (C with 3 bonds, N with 4 bonds, Si with 3 bonds, Si with 5 bonds), which may hold some of the charge, and may be rarer in a real film.", "At charge +1 in cell 2, the guest binds to or undoes a flaw of the cell's own (N with 2 bonds), which may hold some of the charge, and may be rarer in a real film.", "At charge +1 in cell 2, the film is close to its structure at another charge, which ends 2.15 eV lower in r²SCAN once the guest is taken out, and that gain isn't counted here either.", "At charge +1 in cell 3, the guest binds to or undoes a flaw of the cell's own (N with 4 bonds), which may hold some of the charge, and may be rarer in a real film.", "At charge +1, the cells' sites rank quite differently in PBEsol than in r²SCAN, so the mean there is probably too high, and its levels unsure.", "At charge +3 in cell 1, the guest binds to or undoes a flaw of the cell's own (C with 3 bonds, Si with 3 bonds), which may hold some of the charge, and may be rarer in a real film.", "At charge +3 in cell 2, the guest binds to or undoes a flaw of the cell's own (N with 2 bonds), which may hold some of the charge, and may be rarer in a real film.", "At charge +3 in cell 2, the film ends 2.15 eV lower in r²SCAN once the guest is taken out again, and that gain isn't counted.", "At charge +3, the cells' sites rank quite differently in PBEsol than in r²SCAN, so the mean there is probably too high, and its levels unsure."]}, "run_times": ["the guest's starting places, by geometry alone, 3 runs: 12 s each on 4 vCPUs (AMD EPYC 9755).", "relaxations with a learned potential, and not DFT, 24 runs (125 atoms): 4 to 34 s each on one shared H100.", "relaxations at each charge, in r²SCAN at the searches' cutoff, in our DFT code, 3 runs (125 atoms): 148 to 171 s each on one H100.", "relaxations at each charge, in r²SCAN at the searches' cutoff, in our DFT code, 3 runs (125 atoms): 776 to 1,166 s each on 4 vCPUs (AMD EPYC 9755).", "single points in r²SCAN, then r²SCAN+rVV10, then PBEsol, with the search for lower states, in our DFT code, 15 runs (124 to 125 atoms): 41 to 319 s each on 8 vCPUs (AMD EPYC, AMD EPYC 9755).", "single points in HSE06, then DD-PBE0, with the search for lower states, in our DFT code, 3 runs (124 atoms): 13 to 15 s each on one H200.", "relaxations of the film with the guest taken out, in r²SCAN at the searches' cutoff, in our DFT code, 5 runs (124 atoms): 69 to 901 s each on 4 vCPUs (AMD EPYC 9755).", "single points in r²SCAN, with the search for lower states, in our DFT code, 5 runs (124 atoms): 45 to 935 s each on 8 vCPUs (AMD EPYC 9755).", "single points in HSE06, then DD-PBE0, with the search for lower states, in our DFT code, 12 runs (125 atoms): 15 to 36 s each on one H100.", "the free atom in r²SCAN, in our DFT code (1 atoms): 70 s on 8 vCPUs (AMD EPYC).", "the free atom in r²SCAN+rVV10, in our DFT code (1 atoms): 98 s on 8 vCPUs (AMD EPYC).", "the free atom in PBEsol, in our DFT code (1 atoms): 54 s on 8 vCPUs (AMD EPYC).", "the free atom in HSE06, in our DFT code (1 atoms): 101 s on 8 vCPUs (AMD EPYC).", "the free atom in DD-PBE0, in our DFT code (1 atoms): 435 s on 8 vCPUs (Intel Xeon).", "the guest's own crystal, relaxed in r²SCAN, in our DFT code (2 atoms): 36 s on 8 vCPUs (AMD EPYC).", "the guest's own crystal, relaxed in r²SCAN+rVV10, in our DFT code (2 atoms): 35 s on 8 vCPUs (AMD EPYC).", "the guest's own crystal, relaxed in PBEsol, in our DFT code (2 atoms): 18 s on 8 vCPUs (AMD EPYC)."]}